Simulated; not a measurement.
{"formula": "Ba3ScP3", "space_group": "P2_1/c", "property": "effective masses", "method": {"name": "r²SCAN+rVV10 without spin–orbit coupling or phonons, as the bare bands' conductivity masses, averaged over each edge's carriers at 300 K", "program": "The DFT code and BoltzTraP2 26.3.1", "known_error": "In our tests against HSE06 with spin–orbit coupling, r²SCAN's mean masses were 8% off for the electrons of 12 semiconductors and 13% off for the holes of nine, which were mostly too light."}, "notes": ["A carrier's mass is the harmonic mean over directions.", "The distance to the next band is the least at one k-point, among the states within 0.1 eV of the edge.", "Spin–orbit coupling splits a degenerate valence top, and can make the holes' density-of-states mass lighter.", "Coordinates of k are in the reciprocal axes of the conventional cell.", "The remaining notes are on the crystal's structure and ground state.", "The gap in r²SCAN+rVV10 is typically 20 to 30% too narrow, by our tests."], "caution": "The crystal's structure or ground state is in some doubt; see the notes after the results.", "structure": {"cell": {"a": 9.136, "b": 7.93, "c": 12.71, "beta": 95.85}, "sites": [["Ba", "4e", 0.0782, 0.1589, 0.1318], ["Ba", "4e", 0.3235, 0.7264, 0.7903], ["Ba", "4e", 0.3957, 0.2296, 0.9228], ["Sc", "4e", 0.1653, 0.5869, 0.0518], ["P", "4e", 0.0872, 0.0567, 0.3741], ["P", "4e", 0.2574, 0.6181, 0.5161], ["P", "4e", 0.3654, 0.0769, 0.6613]], "relaxed_in": "r²SCAN+rVV10", "starting_structure": "a calculated one from the Alexandria database"}, "values": {"electron_mass_mₑ": 1.4, "electron_masses_by_direction_mₑ": {"along b": 0.93, "at 2° from c": 1.4, "at 2° from the normal to the bc plane": 3.3}, "electron_density_of_states_mass_mₑ": 2.9, "effective_density_of_conduction_states_at_300_K_per_cm3": 1.3e+20, "conduction_bottom_at": "zone-boundary point k = (0, 0.5, 0)", "distance_to_the_next_conduction_band_eV": 0.0, "hole_mass_mₑ": 2.6, "hole_masses_by_direction_mₑ": {"normal to the bc plane": 1.4, "along b": 3.2, "along c": 6.5}, "hole_density_of_states_mass_mₑ": 4.5, "effective_density_of_valence_states_at_300_K_per_cm3": 2.4e+20, "valence_top_at": "zone-boundary point k = (0.5, 0.5, 0)", "distance_to_the_next_valence_band_eV": 0.0}, "ground_state": {"method": "r²SCAN+rVV10", "program": "dft", "energy_above_hull_meV_per_atom": 5, "magnetic_order": "none"}, "notes_on_the_results": {"notes": ["Two bands meet at the conduction bottom.", "Two bands meet at the valence top.", "The remaining notes are on the crystal's structure and ground state.", "The crystal lies 5 meV per atom above another structure of this formula, one built by analogy with a form of Ba₃InAs₃, in space group Pnma."]}, "run_times": {"this_property": ["r²SCAN+rVV10 single point with band energies, 7 runs (28 atoms, 12 k-points): from 11 s (bands at 2 k-points) to 1.9 min (bands at 320 k-points) on 16 vCPUs (AMD EPYC), summing to 7.5 min.", "BoltzTraP2, band interpolation and Boltzmann transport (28 atoms, 15 bands, 525 irreducible k-points): 14 s on 4 vCPUs (AMD EPYC).", "Together these used 2.0 vCPU-hours."]}}